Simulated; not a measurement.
{"material": "ZrO2 with Sc on 6.25% of the cation sites and compensating vacancies on 1.56% of the O sites, as a (111) film at 0% biaxial strain", "wanted": "its permittivity, stiffness and piezoelectric constants", "series": ["Fluorite oxides with 2 Sc on cation sites and 1 anion vacancy, in a cell of 32 formula units, as a (111) film at 0% strain: the host changes", "ZrO2 with 2 X on cation sites and 1 anion vacancy, in a cell of 32 formula units, as a (111) film at 0% strain: the element X changes", "ZrO2 with 2n Sc on cation sites and n anion vacancies, in a cell of 32 formula units, as a (111) film at 0% strain: the number n changes", "ZrO2 with 2 Sc on cation sites and 1 anion vacancy, in a cell of 32 formula units, as a (111) film: the strain changes"], "method": "Plane-wave PAW DFT in our DFT code, at 0 K, in a neutral periodic cell of 32 formula units, Zr30Sc2O63, with a smooth cutoff centred at 570 eV (510 in HSE06). Structures were searched with the learned potential PET-MAD, and relaxed on the forces of r²SCAN+rVV10. The cations are in one fixed quasi-random arrangement. Vacancies and guest anions are on the lowest sites that a search of each stress-free phase found. The search for the tetragonal phase leans against forms in which Hf and Zr lose their eighth bond, so such a form can lie lower. The film is a bulk cell with no surfaces, whose plane is held at this strain from the same composition's stress-free polar phase (positive is tensile). It can stretch and shear out of that plane. The other phases are clamped to that plane, each in the lowest of the orientations that fit it best. One that wasn't found may last in an orientation that fits less well. Values in r²SCAN, PBEsol and LDA are each relaxed again in that functional, on its own lattice. Gaps are between the last filled and the first empty level on four k-points that include Γ, after a search for lower electronic states, and HSE06's are on the r²SCAN+rVV10 structures. Optical permittivities and Born charges are by perturbation theory, on k-points that our DFT code refines. The ions' harmonic response, the stiffness and the Berry phases are by finite differences on the k-point (¼, ¼, ¼).", "definitions": "Permittivities are relative and at fixed strain, stiffnesses are at fixed field, and piezoelectric constants are the proper ones. All are those of one domain, with no part from moving walls, hopping defects or a change of phase. Axes 1, 2 and 3 are x, y and z, which lie along or near each cell's a, b and c. In the polar phase a is the long axis, and c points along the polarisation as counted from the fluorite structure. The tetragonal phase has a cell like the fluorite's, and its fourfold axis is that of its largest shift, which is usually a. d33f is along the normal of the film, with the plane across it clamped. A mean is a third of the trace. Stiffnesses are the slopes of the stress in the strained state, and C13 is that of σ3. The effective polar frequency is that at which one vibration with all the Born charges' strength would give the ions' part of the permittivity. The shifts are means along axis 3, for a field or a strain along it, and linearity is tested only there. Coordinations are Hoppe's effective ones.", "known_errors": ["Mean errors of r²SCAN+rVV10 against measurements at room temperature, with marks that were set beforehand: monoclinic and polar fluorites' static permittivity, 17% on 4 values (mark 25%); bulk yttria-stabilised zirconia's static permittivity, 21% on 4 values (mark 20%) and 44% on 1 change with doping, which misses; doped tetragonal and cubic films' static permittivity, 41% on 6 values (mark 25%), which misses; yttria-stabilised zirconia's optical permittivity, 9% on 1 value (mark 10%).", "For HfO2 and its alloys alone, the sizes were off by these amounts: static permittivity −31 to +145% (8 values).", "For ZrO2 and its alloys alone, the sizes were off by these amounts: static permittivity −11 to +27% (6 values); optical permittivity +9% (1 value).", "Laboratories differ by up to about half on these permittivities. Stiffnesses, piezoelectric constants, strained films and uncompensated vacancies weren't checked against measurements.", "Against denser k-meshes, in one or two doped cells, the semilocal permittivities, stiffnesses and e33 moved by 0.2% at most, and the shears' e by under 2%, but the one k-point splits tetragonal HfO2's two equal principal values by up to 6%.", "In 16 polar cells VASP, along our DFT code's patterns of shifts, differed on average by 2.9% in the ions' part of ε33, 3.7% in e33 and 0.6% in C33.", "In 3 doped hafnias, the standard deviation between two or three quasi-random arrangements was 0 to 2% in the monoclinic phase's mean static permittivity, 1 to 5% in the polar one's, 18 to 39% in the tetragonal one's and 7 to 43% in e33.", "In 5 doped zirconias, the standard deviation between two or three quasi-random arrangements was 0 to 1% in the monoclinic phase's mean static permittivity, 1 to 10% in the polar one's, 2 to 7% in the tetragonal one's and 3 to 32% in e33."], "phases": {"polar orthorhombic (Pca2₁)": {"mean_static_permittivity": {"r²SCAN+rVV10": 24.9, "r²SCAN": 25.6, "PBEsol": 26.2, "LDA": 24.5}, "static_permittivity_normal_to_the_film": {"r²SCAN+rVV10": 24.5, "r²SCAN": 25.2, "PBEsol": 25.8, "LDA": 24.3}, "static_permittivity_11_22_33": {"r²SCAN+rVV10": [21.1, 26.0, 27.5], "r²SCAN": [21.6, 27.1, 28.3], "PBEsol": [22.3, 28.0, 28.3], "LDA": [21.0, 26.0, 26.6]}, "mean_optical_permittivity": {"r²SCAN+rVV10": 5.0, "r²SCAN": 4.98, "PBEsol": 5.45, "LDA": 5.44}, "e33_C_per_m2": {"r²SCAN+rVV10": -1.35, "r²SCAN": -1.18, "PBEsol": -1.28, "LDA": -1.49}, "e31_C_per_m2": {"r²SCAN+rVV10": -1.34, "r²SCAN": -1.6, "PBEsol": -1.26, "LDA": -0.86}, "e32_C_per_m2": {"r²SCAN+rVV10": -1.72, "r²SCAN": -1.71, "PBEsol": -1.63, "LDA": -1.57}, "e15_C_per_m2": {"r²SCAN+rVV10": -0.2, "r²SCAN": -0.25, "PBEsol": -0.2, "LDA": -0.12}, "e24_C_per_m2": {"r²SCAN+rVV10": 0.72, "r²SCAN": 0.72, "PBEsol": 0.76, "LDA": 0.79}, "d33f_pm_per_V": {"r²SCAN+rVV10": -1.5, "r²SCAN": -1.57, "PBEsol": -1.35, "LDA": -1.08}, "C11_C22_C33_GPa": {"r²SCAN+rVV10": [365, 380, 380], "r²SCAN": [345, 378, 382], "PBEsol": [354, 367, 368], "LDA": [387, 386, 381]}, "C23_C13_C12_GPa": {"r²SCAN+rVV10": [128, 111, 146], "r²SCAN": [127, 103, 136], "PBEsol": [126, 112, 144], "LDA": [135, 129, 164]}, "C44_C55_C66_GPa": {"r²SCAN+rVV10": [81, 81, 115], "r²SCAN": [79, 76, 110], "PBEsol": [75, 77, 110], "LDA": [79, 85, 118]}, "gap_eV": {"r²SCAN+rVV10": 3.79, "r²SCAN": 3.87, "PBEsol": 3.41, "LDA": 3.37, "HSE06": 4.92}, "lattice_constants_A": {"r²SCAN+rVV10": [5.257, 5.055, 5.101], "r²SCAN": [5.272, 5.066, 5.115], "PBEsol": [5.243, 5.045, 5.089], "LDA": [5.199, 5.01, 5.049]}, "what_explains_them_in_r²SCAN+rVV10": {"volume_per_cation_site_A3": 33.9, "density_g_per_cm3": 5.871, "by_element": {"Sc": {"coordination": 6.2, "bond_A": 2.139, "bader_charge_e": 2.12, "mean_born_charge_e": 3.95, "shift_against_O_pm_per_MV_per_cm": 1.12, "shift_against_O_pm_per_percent_of_strain": -1.35}, "Zr": {"coordination": 6.7, "bond_A": 2.143, "bader_charge_e": 2.69, "mean_born_charge_e": 5.35, "shift_against_O_pm_per_MV_per_cm": 0.93, "shift_against_O_pm_per_percent_of_strain": -1.03}, "O": {"coordination": 3.4, "bond_A": 2.142, "bader_charge_e": -1.35, "mean_born_charge_e": -2.67}}, "mean_stress_in_the_plane_GPa": 0.0, "anions'_mean_polar_shift_A": 0.271, "vacancies'_and_guest_anions'_sites": [{"what": "anion vacancy", "bonded_sites": ["Sc", "Zr", "Zr"], "nearest_dopant_A": 2.0}], "effective_polar_frequency_per_cm": 304, "ions'_part_of_the_permittivity_33": {"linear": 22.5, "between fields of ±1 MV/cm": 22.6}, "with_the_ions_clamped": {"e33_C_per_m2": 0.62, "C33_GPa": 420}, "ions'_part_of_e33_C_per_m2": {"linear": -1.98, "between strains of ±0.5%": -1.98}}}, "tetragonal (P4₂/nmc)": {"orientation": "It has its fourfold axis at about 55° to the film's normal.", "mean_static_permittivity": {"r²SCAN+rVV10": 44.4, "r²SCAN": 50.5, "PBEsol": 47.5, "LDA": 38.7}, "static_permittivity_normal_to_the_film": {"r²SCAN+rVV10": 43.6, "r²SCAN": 49.4, "PBEsol": 46.0, "LDA": 37.1}, "static_permittivity's_principal_values": {"r²SCAN+rVV10": [19.4, 56.0, 57.8], "r²SCAN": [19.2, 65.6, 66.7], "PBEsol": [20.8, 60.8, 61.1], "LDA": [21.2, 47.1, 47.9]}, "mean_optical_permittivity": {"r²SCAN+rVV10": 5.06, "r²SCAN": 5.03, "PBEsol": 5.53, "LDA": 5.54}, "gap_eV": {"r²SCAN+rVV10": 4.45, "r²SCAN": 4.47, "PBEsol": 3.94, "LDA": 3.89, "HSE06": 5.58}, "lattice_constants_A": {"r²SCAN+rVV10": [5.189, 5.081, 5.085], "r²SCAN": [5.209, 5.092, 5.096], "PBEsol": [5.168, 5.069, 5.073], "LDA": [5.111, 5.032, 5.036]}, "share_of_Hf_and_Zr_with_eight_bonds_of_those_that_vacancies_allow": {"r²SCAN+rVV10": 1.0, "r²SCAN": 1.0, "PBEsol": 1.0, "LDA": 1.0}, "what_explains_them_in_r²SCAN+rVV10": {"angles_deg": [89.9, 90.9, 90.6], "volume_per_cation_site_A3": 33.51, "density_g_per_cm3": 5.938, "by_element": {"Sc": {"coordination": 6.0, "bond_A": 2.139, "bader_charge_e": 2.12, "mean_born_charge_e": 3.98, "shift_against_O_pm_per_MV_per_cm": 2.05}, "Zr": {"coordination": 6.7, "bond_A": 2.157, "bader_charge_e": 2.69, "mean_born_charge_e": 5.41, "shift_against_O_pm_per_MV_per_cm": 2.04}, "O": {"coordination": 3.4, "bond_A": 2.156, "bader_charge_e": -1.35, "mean_born_charge_e": -2.7}}, "mean_stress_in_the_plane_GPa": 0.8, "anions'_mean_tetragonal_shift_along_a_b_c_A": [0.25, 0.0, 0.0], "vacancies'_and_guest_anions'_sites": [{"what": "anion vacancy", "bonded_sites": ["Sc", "Zr", "Zr", "Zr"], "nearest_dopant_A": 2.1}], "effective_polar_frequency_per_cm": 218, "ions'_part_of_the_permittivity_33": {"linear": 51.4, "between fields of ±1 MV/cm": 51.4}}}, "monoclinic (P2₁/c)": {"orientation": "It has its long axis (when stress-free) at about 55° to the film's normal, its twofold axis at about 55° to the film's normal and the normal within its acute angle.", "mean_static_permittivity": {"r²SCAN+rVV10": 28.9, "r²SCAN": 27.6, "PBEsol": 27.3}, "static_permittivity_normal_to_the_film": {"r²SCAN+rVV10": 24.3, "r²SCAN": 23.1, "PBEsol": 23.6}, "static_permittivity's_principal_values": {"r²SCAN+rVV10": [17.6, 25.5, 43.6], "r²SCAN": [17.6, 25.4, 39.8], "PBEsol": [18.4, 25.4, 38.3]}, "mean_optical_permittivity": {"r²SCAN+rVV10": 4.84, "r²SCAN": 4.8, "PBEsol": 5.25}, "gap_eV": {"r²SCAN+rVV10": 4.08, "r²SCAN": 4.17, "PBEsol": 3.74, "HSE06": 5.23}, "lattice_constants_A": {"r²SCAN+rVV10": [5.092, 5.182, 5.382], "r²SCAN": [5.104, 5.202, 5.418], "PBEsol": [5.083, 5.179, 5.383]}, "no_value": {"LDA": "It relaxed to a structure nearer to the tetragonal phase. It ended 0.11 Å rms from the pure tetragonal phase, with 0 atoms over 0.7 Å from its sites, and 8% of the way to the antipolar phase."}, "what_explains_them_in_r²SCAN+rVV10": {"angles_deg": [85.6, 88.7, 90.5], "volume_per_cation_site_A3": 35.38, "density_g_per_cm3": 5.623, "by_element": {"Sc": {"coordination": 5.8, "bond_A": 2.119, "bader_charge_e": 2.12, "mean_born_charge_e": 3.94, "shift_against_O_pm_per_MV_per_cm": 0.63}, "Zr": {"coordination": 6.2, "bond_A": 2.13, "bader_charge_e": 2.69, "mean_born_charge_e": 5.32, "shift_against_O_pm_per_MV_per_cm": 0.54}, "O": {"coordination": 3.2, "bond_A": 2.132, "bader_charge_e": -1.35, "mean_born_charge_e": -2.66}}, "mean_stress_in_the_plane_GPa": 3.3, "vacancies'_and_guest_anions'_sites": [{"what": "anion vacancy", "bonded_sites": ["Sc", "Zr", "Zr"], "nearest_dopant_A": 2.0}], "effective_polar_frequency_per_cm": 272, "ions'_part_of_the_permittivity_33": {"linear": 13.4, "between fields of ±1 MV/cm": 13.4}}}}, "r²SCAN+rVV10_structure_of_the_polar_phase": {"cell_A": [[10.515, -0.009, 0.015], [-0.006, 10.111, 0.015], [-0.006, -0.009, 10.202]], "fractional_positions": {"Sc": "0.9843 0.9947 0.9973; 0.7763 0.4708 0.7390", "Zr": "0.9838 0.9907 0.5031; 0.0132 0.7577 0.7547; 0.0162 0.7601 0.2502; 0.9815 0.4922 0.9977; 0.9847 0.4921 0.4987; 0.0166 0.2557 0.7520; 0.0161 0.2574 0.2470; 0.7662 0.9886 0.7506; 0.7686 0.9949 0.2527; 0.7434 0.7676 0.0167; 0.7355 0.7568 0.5006; 0.7657 0.4918 0.2518; 0.7368 0.2579 0.0011; 0.7349 0.2565 0.4984; 0.4854 0.9920 0.9959; 0.4843 0.9954 0.4967; 0.4981 0.7644 0.7399; 0.5139 0.7591 0.2493; 0.4878 0.4913 0.0021; 0.4870 0.4896 0.5026; 0.5178 0.2602 0.7516; 0.5149 0.2593 0.2494; 0.2596 0.9941 0.7501; 0.2647 0.9917 0.2476; 0.2323 0.7597 0.0009; 0.2313 0.7582 0.4992; 0.2667 0.4899 0.7513; 0.2658 0.4918 0.2503; 0.2330 0.2592 0.0027; 0.2338 0.2587 0.4993", "O": "0.8618 0.8539 0.8770; 0.8820 0.8524 0.6269; 0.8666 0.8566 0.3771; 0.8835 0.8577 0.1296; 0.9124 0.5969 0.8252; 0.8179 0.5883 0.5677; 0.9336 0.5913 0.3203; 0.8161 0.5924 0.0733; 0.8717 0.3477 0.8740; 0.8863 0.3514 0.6224; 0.8653 0.3562 0.3735; 0.8844 0.3596 0.1242; 0.9336 0.0862 0.8130; 0.8139 0.0866 0.5697; 0.9335 0.0925 0.3249; 0.8182 0.0937 0.0748; 0.6171 0.8614 0.8728; 0.6299 0.8933 0.6247; 0.6148 0.8926 0.3746; 0.6346 0.8996 0.1254; 0.5746 0.6532 0.5854; 0.6825 0.6605 0.3213; 0.5734 0.6591 0.0692; 0.6214 0.3985 0.8735; 0.6350 0.3881 0.6230; 0.6157 0.3945 0.3744; 0.6348 0.3929 0.1255; 0.6800 0.1519 0.8258; 0.5658 0.1592 0.5705; 0.6815 0.1600 0.3206; 0.5652 0.1603 0.0684; 0.3602 0.8577 0.8710; 0.3784 0.8603 0.6195; 0.3642 0.8559 0.3716; 0.3871 0.8568 0.1206; 0.4431 0.5931 0.8235; 0.3229 0.5966 0.5773; 0.4340 0.5925 0.3250; 0.3201 0.5928 0.0727; 0.3691 0.3566 0.8753; 0.3853 0.3570 0.6255; 0.3666 0.3576 0.3758; 0.3836 0.3565 0.1256; 0.4361 0.0857 0.8155; 0.3151 0.0915 0.5686; 0.4336 0.0911 0.3188; 0.3196 0.0894 0.0667; 0.1141 0.8927 0.8749; 0.1313 0.8930 0.6252; 0.1152 0.8948 0.3757; 0.1368 0.8907 0.1269; 0.1802 0.6557 0.8220; 0.0675 0.6579 0.5734; 0.1823 0.6582 0.3228; 0.0656 0.6592 0.0699; 0.1171 0.3963 0.8745; 0.1363 0.3949 0.6248; 0.1157 0.3931 0.3736; 0.1344 0.3968 0.1244; 0.1856 0.1626 0.8207; 0.0673 0.1589 0.5703; 0.1848 0.1604 0.3182; 0.0695 0.1609 0.0705"}}, "notes_on_the_results": {"doubts": ["In every method the monoclinic cell lies 36 to 43% of the way from the pure phase to the tetragonal phase, so its permittivity can be far from an undistorted one's."]}, "run_times": ["one phase's search with PET-MAD, and its r²SCAN+rVV10 relaxations in our DFT code, 6 runs (95 atoms): 505 to 1,779 s each on 4 vCPUs (AMD EPYC).", "one phase's r²SCAN+rVV10 relaxations in our DFT code as a clamped film, with starts and steps from PET-MAD, 3 runs (95 atoms): 230 to 927 s each on 8 vCPUs (Intel Xeon).", "r²SCAN+rVV10 relaxations and responses to fields and strains, for 3 phases, in our DFT code (95 atoms): 2,817 s on 16 vCPUs (AMD EPYC).", "the phases relaxed again in r²SCAN, in our DFT code, with steps from PET-MAD (95 atoms): 221 s on 8 vCPUs (Intel Xeon).", "r²SCAN relaxations and responses to fields and strains, for 3 phases, in our DFT code (95 atoms): 1,346 s on 16 vCPUs (AMD EPYC).", "the phases relaxed again in PBEsol, in our DFT code, with steps from PET-MAD (95 atoms): 147 s on 8 vCPUs (Intel Xeon).", "PBEsol relaxations and responses to fields and strains, for 3 phases, in our DFT code (95 atoms): 857 s on 16 vCPUs (AMD EPYC).", "the phases relaxed again in LDA, in our DFT code, with steps from PET-MAD (95 atoms): 219 s on 8 vCPUs (Intel Xeon).", "LDA relaxations and responses to fields and strains, for 2 phases, in our DFT code (95 atoms): 1,428 s on 16 vCPUs (Intel Xeon).", "HSE06 single points in our DFT code, with a search for lower electronic states (95 atoms): 830 s on 16 vCPUs (Intel Xeon)."]}